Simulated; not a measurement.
{"formula": "Fr2MnCl6", "space_group": "Fm-3m", "property": "magnetocrystalline anisotropy and orbital moments", "method": {"name": "r²SCAN with spin–orbit coupling, in the projected form, by second variation", "program": "dft", "known_error": "On insulators with first-row d³ or high-spin d⁵ ions in our tests, it missed the measured anisotropy by up to 0.35 meV per magnetic atom. On eight of those in the DFT code, second variation missed by up to 0.13 meV, which was half of that crystal's measured value, and gave the wrong sign for one with a tiny anisotropy. r²SCAN has no unique form for spins that can tilt. On 60 random magnets with small cells, in the DFT code but with older PAW data and coarser k-meshes, the spin–orbit part in its multicollinear form, which we trust less, differed from the projected form's by a median of 21%, and had the other sign for 6. In the projected form, second variation came within 10% of self-consistent runs for 56 of the 58 of those that had both."}, "notes": ["Spin–orbit coupling is added to the collinear state by second variation. In r²SCAN the spin moments within atomic spheres are Mn ±2.93 μB. This calculation leaves out the U, so its moments and gap differ from the ground state's. Without spin–orbit coupling, and on a rough k-mesh, the gap is about 1.6 eV.", "With so heavy an element, second variation can be a third off a self-consistent result.", "The anisotropy is for 0 K, and includes the dipolar energy. We haven't tested the orbital moments against measurements.", "The remaining notes are on the crystal's structure and ground state.", "Nearly all the compounds of Fr from which the hull is built are copies of like elements' compounds, so a missing competing phase is likelier than usual.", "In our tests on five chlorides and bromides, the gap in r²SCAN with a U was up to 1.5 eV too narrow.", "r²SCAN+U+rVV10 can choose the wrong magnetic order, or give one to a crystal that really has none."], "structure": {"cell": {"a": 10.272}, "sites": [["Fr", "8c", 0.25, 0.25, 0.25], ["Mn", "4a", 0, 0, 0], ["Cl", "24e", 0.224, 0, 0]], "relaxed_in": "r²SCAN+U+rVV10 (U = 1.7 eV on Mn)", "starting_structure": "a guess, made by putting other elements into another crystal's structure, with its cell estimated from like compounds, by learned potentials and a fit to DFT's volumes"}, "values": {"anisotropy_constant_MJ_per_m3": 0.0041, "anisotropy_energy_meV_per_magnetic_atom": 0.007, "easy_axis": "c", "direction_is_clear_of_the_known_error": false, "orbital_moments_μB": {"spins along c": {"Mn": 0.004}, "spins along a": {"Mn": 0.004}}}, "ground_state": {"method": "r²SCAN+U+rVV10", "program": "dft", "energy_above_hull_meV_per_atom": 0, "magnetic_order": "antiferromagnetic"}, "notes_on_the_results": {"notes": ["In the calculated order, spins are opposed in 2/3 of the Mn–Mn pairs at 7.26 Å and in none at 10.27 Å. The real crystal's pattern can be another.", "The easy axis comes out as c. Spins at right angles to it, along a, cost 0.0070 meV per magnetic atom more, so K = 0.0041 MJ/m³. K is less than semilocal functionals usually miss by in an insulator, so which direction is easier isn't settled. The order has less symmetry than the crystal, and this is for the domain whose spins are reversed by the shortest step along [011] and kept by that along [110].", "In meV per magnetic atom, the energy along a less that along c is made of +0.0126 from spin–orbit coupling in second variation and −0.0056 from the dipolar fields between the atoms (without a sample's shape). Half the change in each element's spin–orbit energy is Fr +0.0116, Mn +0.0028, Cl −0.0010. That splits what two elements cause together equally between them, and would add up to the first part if second order were exact.", "Orbital moments are means over a site's atoms, projected on orthogonalised (Löwdin) atomic orbitals, in second variation, and positive where parallel to the atom's spin.", "The dipolar part is summed over the spin density of the run without spin–orbit coupling. It leaves out each atom's field on itself, taking an atom to be all the points that lie nearest to it.", "In its projected form, r²SCAN sees the spin density only along the direction that is being tested, so a tilt of the spins away from that direction has no exchange field.", "The finest k-mesh has 256 points, with a smearing of 0.05 eV. The directions are compared by their free energies at that smearing. The PAW data and the cutoff, of 528 eV, are the defaults of the DFT code.", "The remaining notes are on the crystal's structure and ground state.", "The spins lie 7.3 Å or more apart and hardly couple, so they would be paramagnetic at all but the lowest temperatures."]}, "run_times": {"this_property": ["r²SCAN single point (18 atoms, 32 k-points, spin-polarised): 8 s on 8 vCPUs (Intel Xeon).", "NumPy and SciPy, dipolar sum over the spin density: 8 s on 8 vCPUs (Intel Xeon).", "r²SCAN single point with force-theorem magnetic anisotropy, continued from the converged state, 2 runs (18 atoms, 32 k-points, spin-polarised): 35 s and 77 s (256-point k-mesh for the non-self-consistent bands) on 8 vCPUs (Intel Xeon).", "Together these used 17 vCPU-minutes."]}}